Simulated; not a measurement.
{"formula": "Na5Zr2F13", "space_group": "C2/m", "property": "dielectric response", "method": {"name": "r²SCAN perturbation theory, at 0 K", "program": "dft", "known_error": "In our tests against measurements, in r²SCAN, electronic permittivities under 5, in transition metals' compounds, were typically 10% off (4 crystals), and static ones under 20 were 4% off (85, mostly measured at room temperature)."}, "notes": ["The indices and the reflectance, at normal incidence, hold well below the gap and above the vibrations, and the polarisability is by Clausius and Mossotti's relation. A single permittivity is a mean over directions, and the single index and the reflectance follow from the mean electronic permittivity. The principal indices are listed lowest first, and the birefringence is their spread.", "Tensors have x along a and y in the plane of a and b, and a Born tensor is that of the atom at its site's listed position, with a row for each direction of the field. An element's sites are numbered in the structure's order.", "The listed frequencies are harmonic, at Γ and transverse, with each degenerate set given once. Stability away from Γ wasn't calculated.", "The remaining notes are on the crystal's structure and ground state.", "The gap of a halide in r²SCAN is typically 25 to 35% too narrow, by our tests."], "caution": "The crystal's structure or ground state is in some doubt; see the notes after the results.", "structure": {"cell": {"a": 11.559, "b": 5.485, "c": 8.403, "beta": 97.22}, "sites": [["Na", "2a", 0, 0, 0], ["Na", "4i", 0.1642, 0, 0.4278], ["Na", "4i", 0.2778, 0, 0.8454], ["Zr", "4i", 0.4266, 0, 0.255], ["F", "2d", 0, 0.5, 0.5], ["F", "8j", 0.0623, 0.261, 0.249], ["F", "8j", 0.134, 0.2729, 0.9312], ["F", "8j", 0.1821, 0.2616, 0.6431]], "relaxed_in": "r²SCAN", "starting_structure": "a calculated one from the Materials Project"}, "values": {"static_permittivity": 6.62, "electronic_permittivity": 2.05, "ionic_permittivity": 4.57, "refractive_index": 1.43, "principal_refractive_indices": [1.426, 1.433, 1.436], "birefringence": 0.01, "reflectance_below_the_gap": 0.032, "electronic_polarisability_Å3_per_formula_unit": 16.4, "static_permittivity_tensor": [[6.05, 0, -0.1], [0, 7.03, 0], [-0.1, 0, 6.77]], "electronic_permittivity_tensor": [[2.03, 0, 0], [0, 2.05, 0], [0, 0, 2.06]], "born_charges_e": [{"site": "Na1", "mean": 1.08, "tensor": [[0.9, 0, -0.15], [0, 1.25, 0], [-0.18, 0, 1.1]]}, {"site": "Na2", "mean": 1.11, "tensor": [[1.13, 0, 0.01], [0, 1.13, 0], [-0.02, 0, 1.08]]}, {"site": "Na3", "mean": 1.1, "tensor": [[1.21, 0, 0.05], [0, 1.03, 0], [0.09, 0, 1.05]]}, {"site": "Zr", "mean": 4.29, "tensor": [[4.11, 0, 0.07], [0, 4.28, 0], [0.06, 0, 4.47]]}, {"site": "F1", "mean": -1.24, "tensor": [[-0.75, 0, -0.54], [0, -0.54, 0], [-0.52, 0, -2.44]]}, {"site": "F2", "mean": -1.08, "tensor": [[-1.29, 0.43, -0.01], [0.5, -1.16, 0.01], [0.06, -0.05, -0.78]]}, {"site": "F3", "mean": -1.05, "tensor": [[-0.78, 0.14, -0.14], [0.16, -1.08, 0.4], [-0.18, 0.43, -1.28]]}, {"site": "F4", "mean": -1.09, "tensor": [[-1.18, 0.38, 0.27], [0.44, -1.16, -0.25], [0.23, -0.19, -0.92]]}], "infrared_active_frequencies_cm-1": [49, 72, 95, 107, 119, 120, 155, 167, 175, 194, 201, 208, 227, 234, 252, 260, 263, 271, 286, 286, 298, 334, 356, 359, 415, 438, 459, 461, 491, 575], "permittivity_that_each_adds": [0.01, 0.69, 0.4, 0.0, 0.01, 0.21, 0.01, 0.38, 0.08, 0.11, 0.1, 0.52, 0.23, 0.3, 0.11, 0.26, 0.02, 0.09, 0.02, 0.09, 0.09, 0.03, 0.04, 0.0, 0.02, 0.04, 0.27, 0.25, 0.16, 0.01], "other_optical_frequencies_cm-1": [74, 97, 101, 118, 144, 158, 162, 172, 178, 184, 185, 199, 216, 217, 260, 261, 282, 282, 326, 332, 355, 383, 432, 457, 473, 517, 551], "highest_polar_longitudinal_frequency_cm-1": 599}, "ground_state": {"method": "r²SCAN", "program": "dft", "energy_above_hull_meV_per_atom": 0, "magnetic_order": "none"}, "notes_on_the_results": {"notes": ["Of the 4.57 that the ions add to the mean permittivity, 0.69 comes from the vibration at 72 cm⁻¹ (kinetic energy 89% F and 11% Na), 0.52 from that at 208 cm⁻¹ (72% Na and 26% F) and 0.40 from that at 95 cm⁻¹ (94% Na). The polar vibrations' mean frequency, weighted by what each adds and taken over inverse squares, is 134 cm⁻¹.", "The lowest optical vibration's kinetic energy is 88% F and 10% Na, and the highest one's 98% F.", "The structure's symmetry forbids piezoelectricity.", "The remaining notes are on the crystal's structure and ground state.", "Learned potentials relaxed some other structures of this formula and put them higher, and DFT didn't calculate them, so one may still be lower."]}, "run_times": {"this_property": ["r²SCAN DFPT Γ-point phonons, permittivity and Born charges with their ground state (20 atoms, 36 k-points, further k-points of its own for the field's response): 39 s on 16 vCPUs (Intel Xeon)."]}}